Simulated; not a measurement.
{"formula": "MnTeSe4", "space_group": "P2/m", "property": "relaxed structure and formation energy", "method": {"name": "r²SCAN+rVV10", "program": "dft", "known_error": "On layered crystals in our tests, it missed measured formation enthalpies by 0.08 eV per atom and volumes by 1.9% on average. Its competing phases and elements may have used any of our builds. Put on one zero, their energies agreed within 0.13 meV per atom in nine of ten, but about one magnetic run in fifty ended in another state."}, "notes": ["A learned potential took the relaxation's first steps, and DFT finished it. No distortion of lower symmetry was looked for, except any that an order of spins or orbitals brings, so the crystal may be unstable against one.", "The values with spin–orbit coupling rest on a further run, with no atom moved and the spins started along c. All the others leave it out.", "The hull is built from a list of measured and predicted phases of these elements, in the same method. Most of those were relaxed by a learned potential and then loosely by DFT, which in a few left the potential's cell as it was.", "In our tests the cohesive energies of 22 transition metals missed by 0.4 eV per atom on average, and a compound carries its elements' errors in proportion.", "The states at the Fermi level are averaged over about 0.1 eV.", "A label such as Se1 counts that element's sites, in the structure's order.", "Our list of phases has no other structure of this formula, so none was compared.", "Without a U, r²SCAN+rVV10 can turn an insulating sulfide or selenide with moments into a metal, as r²SCAN did GaV₄S₈ in our tests, though most such metals had no gap in HSE06 either.", "r²SCAN+rVV10 can give a metal moments that are too large, or that the real one lacks, and can choose the wrong order."], "structure": {"cell": {"a": 5.852, "b": 3.749, "c": 6.572, "beta": 91.09}, "sites": [["Mn", "1a", 0, 0, 0], ["Te", "1f", 0, 0.5, 0.5], ["Se", "2m", 0.2686, 0, 0.3062], ["Se", "2n", 0.2471, 0.5, 0.8629]], "relaxed_in": "r²SCAN+rVV10", "before_relaxation": {"source": "a calculated one from the Open Quantum Materials Database", "space_group": "P2/m", "cell": {"a": 6.041, "b": 3.763, "c": 6.633, "beta": 91.23}, "sites": [["Mn", "1a", 0, 0, 0], ["Te", "1f", 0, 0.5, 0.5], ["Se", "2m", 0.2581, 0, 0.3], ["Se", "2n", 0.2376, 0.5, 0.8661]]}}, "values": {"formation_energy_eV_per_atom": -0.301, "energy_above_hull_meV_per_atom": 48, "cohesive_energy_eV_per_atom": 3.1, "band_gap_eV": 0.0, "states_at_fermi_level_per_eV_per_atom": 0.26, "unenhanced_sommerfeld_coefficient_mJ_per_K2_per_mol_of_atoms": 0.61, "density_g_per_cm3": 5.74, "volume_Å3_per_atom": 24.03, "magnetic_order": "ferromagnetic", "kind_of_order_is_decided_in_this_method": true, "net_moment_μB_per_formula_unit": 3.02, "formation_energy_with_spin_orbit_eV_per_atom": -0.295, "band_gap_with_spin_orbit_eV": 0.0, "states_at_fermi_level_with_spin_orbit_per_eV_per_atom": 0.27, "dimensions_of_bonding": 2, "is_polar": false, "nearest_neighbours_Å": {"Mn–Se": 2.53, "Te–Se": 2.77}, "neighbours": {"Mn": "6 Se (2 at 2.53 and 4 at 2.54 Å) [MnSe₆ octahedron, angles 85 to 95°]", "Te": "6 Se at 2.77 Å [TeSe₆ octahedron, angles 84 to 96°]", "Se1": "1 Mn at 2.53 Å and 2 Te at 2.77 Å", "Se2": "2 Mn at 2.54 Å and 1 Te at 2.77 Å"}, "shortest_distances_of_other_pairs_Å": {"Mn–Mn": 3.75}, "lowest_mixture_of_other_formulas": [{"formula": "MnSe2", "space_group": "P-3m1", "share_of_atoms": 0.5, "formation_energy_eV_per_atom": -0.685, "structure_is_by_analogy": true}, {"formula": "TeSe2", "space_group": "C2", "share_of_atoms": 0.5, "formation_energy_eV_per_atom": -0.014, "structure_is_from": "the Materials Project"}], "energy_above_that_mixture_meV_per_atom": 48}, "notes_on_the_results": {"notes": ["Through its 6 Se, Mn shares edges with 2 Mn and 4 Te. Through its 6 Se, Te shares edges with 4 Mn and 2 Te.", "The strongest bonds, judged by their lengths, form layers, and the shortest contact between those is Se–Se at 3.44 Å.", "The formation energy is relative to antiferromagnetic δ-Mn (lower in r²SCAN+rVV10 than its usual form), trigonal Te and trigonal Se.", "The MnSe₂ in the mixture lies 50 meV per atom below a measured form, which is in space group Pa-3 (COD 1010097).", "Its electrons could fill whole bands, but these overlap the next by at least 0.72 eV."]}, "run_times": {"relaxation_and_ground_state": ["The learned potential PET-OMat, first guess at the structure, which DFT may not use (6 atoms): 16 s on 4 vCPUs (AMD EPYC).", "r²SCAN+rVV10 single point (6 atoms, 54 k-points, spin-polarised): 8 s on 4 vCPUs (Intel Xeon).", "r²SCAN+rVV10 single point, 13 runs (spin-polarised, light settings): from 7 s (6 atoms, 320 k-points) to 43 s (24 atoms, 80 k-points) on 16 vCPUs (Intel Xeon), summing to 3.9 min.", "r²SCAN+rVV10 relaxation, 7 runs (spin-polarised): from 16 s (6 atoms, 128 k-points, 9 steps) to 2.5 min (24 atoms, 70 k-points, 7 steps) on 16 vCPUs (Intel Xeon), summing to 5.9 min.", "r²SCAN+rVV10 single point with band energies, 2 runs (6 atoms, 616 k-points, spin-polarised): 16 s (bands at 31 k-points) and 39 s (bands at 395 k-points) on 16 vCPUs (Intel Xeon).", "r²SCAN+rVV10 single point with density of states (6 atoms, 144 k-points, 1,152-point k-mesh for the density of states, spin-polarised): 27 s on 16 vCPUs (Intel Xeon).", "r²SCAN+rVV10+SOC single point with density of states (6 atoms, 144 k-points, 1,152-point k-mesh for the density of states): 46 s on 16 vCPUs (Intel Xeon).", "Together these used 3.2 vCPU-hours."]}}